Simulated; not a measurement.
{"series": "the step H in the O vacancy + H on a nearby anion → the vacancy + H₂, in a cell of charge +2, at the O vacancy of amorphous InGaZnO₄ in a stack of amorphous SiO₂ on amorphous InGaZnO₄ (model 2), by its depth at interface 2, amorphous InGaZnO₄ over amorphous SiO₂", "what_changes": "its depth, and with it the local bonds and strain, which differ from site to site", "about": "These values are gathered from the members' own records, and the series may have further members that aren't given here. A pair of members is compared in the methods that have both. The methods disagree on it if two put it in opposite orders, each by more than any stated margin, and it's otherwise too close to tell if one is within that margin. Signs are counted likewise. A percentage is null where the mean size is within the margin. Agreement between methods doesn't show that they're right.", "quantities": [{"quantity": "the barrier from the start, in eV", "methods_and_checks": ["Plane-wave PAW DFT, with waves that fade out about a cutoff of 510 eV and end at 561, the one k-point (¼, ¼, ¼) and 0.01 eV of Gaussian smearing. A learned potential proposed each route, and r²SCAN and HSE06 each relaxed its ends and its elastic band, unless a member's note says otherwise. The other hybrids are single points on HSE06's path, and the other functionals on r²SCAN's. Each member has its own lowest route, so the partner atoms can differ, as well as what the series changes. A route has a start and an end. Each is this route's own local minimum, with the reactants or the products side by side, and their lowest form can lie well under it. Against 10 measured activation energies of H₂'s reaction with dangling bonds and of the H's loss, with zero-point terms, HSE06 was 0.35 eV off on average (16% of their size). That missed our marks, but beat predicting no change between like cases. The others' mean misses were: HISS 0.36 eV (17%), r²SCAN 0.39 eV (18%). At the Si and Ge of a channel, its barriers counted from H₂ in the gas were on average 0.33 eV too low (21%), and its energies to free an H atom 0.48 eV too high (18%). Some of the measured barriers count from H₂ dissolved in the oxide, which could move that first error by 0.1 eV (6%) either way. Those are all in Si, SiGe, SiC or SiO₂, and no other material's, passivant's or step's energy was checked."], "members": [{"member": "at a depth of 1.3 Å (O227, which was bonded to two In and one Zn)", "note": "In r²SCAN another route's start, with the reactants placed otherwise, lies 0.10 eV under this one's, so the barrier from there is that much higher.", "HSE06": 0.37, "HISS": 0.43, "r²SCAN": 0.26}, {"member": "at a depth of 2.1 Å (O68, which was bonded to two In, one Ga and one Zn)", "note": "In HSE06 the program warned that an end may lie above its minimum, which would make the barrier from it too low. The two paths differ in whether In31–H246, Zn47–O103, Zn53–O139, Zn53–H246, Ga9–O103 and In31–O198 change, so some of the functionals' spread may come from that.", "HSE06": 1.1, "HISS": 1.13, "r²SCAN": 0.91}, {"member": "at a depth of 6.4 Å (O65, which was bonded to two Ga, one In and one Zn)", "note": "In r²SCAN the program warned that an end may lie above its minimum, which would make the barrier from it too low. The two paths differ in whether Ga8–O238, In40–O214, Ga11–O119, In27–O63 and Zn46–O88 change, so some of the functionals' spread may come from that.", "HSE06": 1.35, "HISS": 1.37, "r²SCAN": 1.19}], "agreement": {"margin": 0.05, "all methods": {"on_each_member's_sign": {"agree": 3, "disagree": 0}, "on_each_pair's_order": {"agree": 3, "disagree": 0}}, "HISS against HSE06": {"on_each_member's_sign": {"agree": 3, "disagree": 0}, "on_each_pair's_order": {"agree": 3, "disagree": 0}, "mean_difference": 0.0367, "mean_absolute_difference_as_percent_of_the_mean_size": 3.9, "mean_absolute_difference_in_changes_between_members_as_percent_of_their_mean_size": 4.1}, "r²SCAN against HSE06": {"on_each_member's_sign": {"agree": 3, "disagree": 0}, "on_each_pair's_order": {"agree": 3, "disagree": 0}, "mean_difference": -0.153, "mean_absolute_difference_as_percent_of_the_mean_size": 16.3, "mean_absolute_difference_in_changes_between_members_as_percent_of_their_mean_size": 8.2}}}, {"quantity": "the reverse barrier, in eV", "methods_and_checks": ["Plane-wave PAW DFT, with waves that fade out about a cutoff of 510 eV and end at 561, the one k-point (¼, ¼, ¼) and 0.01 eV of Gaussian smearing. A learned potential proposed each route, and r²SCAN and HSE06 each relaxed its ends and its elastic band, unless a member's note says otherwise. The other hybrids are single points on HSE06's path, and the other functionals on r²SCAN's. Each member has its own lowest route, so the partner atoms can differ, as well as what the series changes. A route has a start and an end. Each is this route's own local minimum, with the reactants or the products side by side, and their lowest form can lie well under it. Against 10 measured activation energies of H₂'s reaction with dangling bonds and of the H's loss, with zero-point terms, HSE06 was 0.35 eV off on average (16% of their size). That missed our marks, but beat predicting no change between like cases. The others' mean misses were: HISS 0.36 eV (17%), r²SCAN 0.39 eV (18%). At the Si and Ge of a channel, its barriers counted from H₂ in the gas were on average 0.33 eV too low (21%), and its energies to free an H atom 0.48 eV too high (18%). Some of the measured barriers count from H₂ dissolved in the oxide, which could move that first error by 0.1 eV (6%) either way. Those are all in Si, SiGe, SiC or SiO₂, and no other material's, passivant's or step's energy was checked."], "members": [{"member": "at a depth of 1.3 Å (O227, which was bonded to two In and one Zn)", "note": "In r²SCAN another route's start, with the reactants placed otherwise, lies 0.10 eV under this one's, so the barrier from there is that much higher.", "HSE06": 0.18, "HISS": 0.25, "r²SCAN": 0.17}, {"member": "at a depth of 2.1 Å (O68, which was bonded to two In, one Ga and one Zn)", "note": "In HSE06 the program warned that an end may lie above its minimum, which would make the barrier from it too low. The two paths differ in whether In31–H246, Zn47–O103, Zn53–O139, Zn53–H246, Ga9–O103 and In31–O198 change, so some of the functionals' spread may come from that.", "HSE06": 0.07, "HISS": 0.09, "r²SCAN": 0.04}, {"member": "at a depth of 6.4 Å (O65, which was bonded to two Ga, one In and one Zn)", "note": "In r²SCAN the program warned that an end may lie above its minimum, which would make the barrier from it too low. The two paths differ in whether Ga8–O238, In40–O214, Ga11–O119, In27–O63 and Zn46–O88 change, so some of the functionals' spread may come from that.", "HSE06": 0.43, "HISS": 0.53, "r²SCAN": 0.41}], "agreement": {"margin": 0.05, "all methods": {"on_each_member's_sign": {"agree": 2, "disagree": 0, "too_close_to_tell": 1}, "on_each_pair's_order": {"agree": 3, "disagree": 0}}, "HISS against HSE06": {"on_each_member's_sign": {"agree": 3, "disagree": 0}, "on_each_pair's_order": {"agree": 3, "disagree": 0}, "mean_difference": 0.0633, "mean_absolute_difference_as_percent_of_the_mean_size": 27.9, "mean_absolute_difference_in_changes_between_members_as_percent_of_their_mean_size": 22.2}, "r²SCAN against HSE06": {"on_each_member's_sign": {"agree": 2, "disagree": 0, "too_close_to_tell": 1}, "on_each_pair's_order": {"agree": 3, "disagree": 0}, "mean_difference": -0.02, "mean_absolute_difference_as_percent_of_the_mean_size": 8.8, "mean_absolute_difference_in_changes_between_members_as_percent_of_their_mean_size": 5.6}}}, {"quantity": "the reaction energy, in eV", "methods_and_checks": ["Plane-wave PAW DFT, with waves that fade out about a cutoff of 510 eV and end at 561, the one k-point (¼, ¼, ¼) and 0.01 eV of Gaussian smearing. A learned potential proposed each route, and r²SCAN and HSE06 each relaxed its ends and its elastic band, unless a member's note says otherwise. The other hybrids are single points on HSE06's path, and the other functionals on r²SCAN's. Each member has its own lowest route, so the partner atoms can differ, as well as what the series changes. A route has a start and an end. Each is this route's own local minimum, with the reactants or the products side by side, and their lowest form can lie well under it. Against 10 measured activation energies of H₂'s reaction with dangling bonds and of the H's loss, with zero-point terms, HSE06 was 0.35 eV off on average (16% of their size). That missed our marks, but beat predicting no change between like cases. The others' mean misses were: HISS 0.36 eV (17%), r²SCAN 0.39 eV (18%). At the Si and Ge of a channel, its barriers counted from H₂ in the gas were on average 0.33 eV too low (21%), and its energies to free an H atom 0.48 eV too high (18%). Some of the measured barriers count from H₂ dissolved in the oxide, which could move that first error by 0.1 eV (6%) either way. Those are all in Si, SiGe, SiC or SiO₂, and no other material's, passivant's or step's energy was checked."], "members": [{"member": "at a depth of 1.3 Å (O227, which was bonded to two In and one Zn)", "note": "In r²SCAN another route's start, with the reactants placed otherwise, lies 0.10 eV under this one's, so the barrier from there is that much higher.", "HSE06": 0.18, "HISS": 0.17, "r²SCAN": 0.09}, {"member": "at a depth of 2.1 Å (O68, which was bonded to two In, one Ga and one Zn)", "note": "In HSE06 the program warned that an end may lie above its minimum, which would make the barrier from it too low. The two paths differ in whether In31–H246, Zn47–O103, Zn53–O139, Zn53–H246, Ga9–O103 and In31–O198 change, so some of the functionals' spread may come from that.", "HSE06": 1.03, "HISS": 1.04, "r²SCAN": 0.87}, {"member": "at a depth of 6.4 Å (O65, which was bonded to two Ga, one In and one Zn)", "note": "In r²SCAN the program warned that an end may lie above its minimum, which would make the barrier from it too low. The two paths differ in whether Ga8–O238, In40–O214, Ga11–O119, In27–O63 and Zn46–O88 change, so some of the functionals' spread may come from that.", "HSE06": 0.91, "HISS": 0.83, "r²SCAN": 0.78}], "agreement": {"margin": 0.05, "all methods": {"on_each_member's_sign": {"agree": 3, "disagree": 0}, "on_each_pair's_order": {"agree": 3, "disagree": 0}}, "HISS against HSE06": {"on_each_member's_sign": {"agree": 3, "disagree": 0}, "on_each_pair's_order": {"agree": 3, "disagree": 0}, "mean_difference": -0.0267, "mean_absolute_difference_as_percent_of_the_mean_size": 4.7, "mean_absolute_difference_in_changes_between_members_as_percent_of_their_mean_size": 10.6}, "r²SCAN against HSE06": {"on_each_member's_sign": {"agree": 3, "disagree": 0}, "on_each_pair's_order": {"agree": 3, "disagree": 0}, "mean_difference": -0.127, "mean_absolute_difference_as_percent_of_the_mean_size": 17.9, "mean_absolute_difference_in_changes_between_members_as_percent_of_their_mean_size": 8.2}}}]}